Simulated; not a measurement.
{"formula": "AgGeH2F8", "space_group": "P-1", "property": "magnetic ground state among collinear orders", "method": {"name": "r²SCAN+rVV10", "program": "dft", "known_error": "On insulators without a U in our tests, it told rightly whether a magnet has a net moment or is an antiferromagnet in 124 of 135, missed measured ordered moments by 0.4 μB on average, and gave an order to 9 of 22 that really have none. Its competing phases and elements may have used any of our builds. Put on one zero, their energies agreed within 0.13 meV per atom in nine of ten, but about one magnetic run in fifty ended in another state."}, "notes": ["The moments are spins alone, and a site's is that within a sphere whose radius is about 0.4 of its atom's shortest bond.", "A label such as F1 counts that element's sites, in the structure's order.", "Without a U, the gap in r²SCAN+rVV10 of a compound with moments on an open d shell can be several times too narrow."], "caution": "Some of these results are doubtful; see the notes after them.", "structure": {"cell": {"a": 4.602, "b": 4.772, "c": 6.558, "alpha": 101.03, "beta": 91.57, "gamma": 102.44}, "sites": [["Ag", "1a", 0, 0, 0], ["Ge", "1b", 0, 0, 0.5], ["H", "2i", 0.2709, 0.5369, 0.8261], ["F", "2i", 0.2112, 0.1581, 0.2943], ["F", "2i", 0.2303, 0.7581, 0.501], ["F", "2i", 0.2429, 0.2591, 0.7141], ["F", "2i", 0.3019, 0.707, 0.9473]], "relaxed_in": "r²SCAN+rVV10", "starting_structure": "a calculated one from the Alexandria database"}, "values": {"magnetic_order": "antiferromagnetic", "kind_of_order_is_decided_in_this_method": false, "net_moment_μB_per_formula_unit": 0.0, "site_moments_μB": {"Ag": [0.59, -0.59], "F1": [0.11, -0.11], "F4": [0.04, -0.04]}, "list_of_orders": [{"order": "the ground state's order (spins opposed in none of the Ag–Ag pairs at 4.60 Å, all at 4.77 Å and none at 6.56 Å)", "energy_meV_per_magnetic_atom": -0.5}, {"order": "spins opposed in all of the Ag–Ag pairs at 4.60 Å, none at 4.77 Å and all at 6.56 Å", "energy_meV_per_magnetic_atom": -0.4}, {"order": "spins opposed in all of the Ag–Ag pairs at 4.60 Å, all at 4.77 Å and none at 6.56 Å", "energy_meV_per_magnetic_atom": -0.4}, {"order": "spins opposed in none of the Ag–Ag pairs at 4.60 Å, all at 4.77 Å and all at 6.56 Å", "energy_meV_per_magnetic_atom": -0.3}, {"order": "parallel spins", "energy_meV_per_magnetic_atom": 0}]}, "ground_state": {"method": "r²SCAN+rVV10", "program": "dft", "energy_above_hull_meV_per_atom": 60}, "notes_on_the_results": {"notes": ["By their coarse meshes of k-points, the list's energies can be several meV off.", "The lowest orders that were compared lie within 1 meV per magnetic atom of each other, so in this method the crystal would order only below about 10 K, if at all, unless other pairs of spins couple more strongly.", "The magnetic order is undecided, since the lowest states are too close to rank with confidence. One of them has a net moment of 1.0 μB per formula unit, and the values are for another. Spins are parallel out to 4.60 Å, and opposed in all of the Ag–Ag pairs at 4.77 Å and in all at 5.87 Å. The spins form alternating (010) layers, 4.6 Å apart.", "This is the lowest state found from nine collinear starts. The list's distances and energies, per Ag, are from rougher runs with fewer k-points, on the structure relaxed from parallel spins. With the full k-points, and relaxed only where that promised a gain, this state lies 0.5 meV per Ag below parallel spins. Relaxing this order promised next to no gain, so its structure is the one to which the parallel start relaxed. The gap depends on the order: in r²SCAN+rVV10 and on the same k-points, another state, with a net moment of 1.0 μB per formula unit, has a gap that is 0.10 eV narrower. In the rougher runs, an opposed order at −0.4 meV per Ag has a gap in r²SCAN+rVV10 that is 0.16 eV wider than parallel spins'. The list leaves out further states, from −0.3 up."]}}